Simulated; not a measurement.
{"formula": "TbFe2Si2", "space_group": "I4/mmm", "property": "plasma frequency and Fermi velocity", "method": {"name": "r²SCAN", "program": "Our DFT code and BoltzTraP2 26.3.1", "known_error": "In our tests on 28 metals, its plasma frequencies missed the measured ones by 13% in the median and were mostly too high, most of all in the magnets Fe and FeSn, at 1.7 and 2.6 times the measured."}, "notes": ["BoltzTraP2 interpolated the bands from 264 irreducible k-points. The sums over the Fermi surface are at 300 K, without spin–orbit coupling. The plasma frequency is Drude's, unscreened. All electrons are taken to have one mean free path λ, which isn't calculated. Correlations that make electrons heavier are left out.", "These are the figures of the magnetic order that is given, and can change much with that order.", "The remaining notes are on the crystal's structure and ground state.", "Tb is calculated as trivalent, with its 4f electrons held in the core, so their moment and levels are left out. Its PAW file is pslibrary's, regenerated with an added f projector that was set by agreement with VASP.", "r²SCAN can give a metal moments that are too large, or that the real one lacks, and can choose the wrong order."], "structure": {"cell": {"a": 3.87, "c": 10.448}, "sites": [["Tb", "2a", 0, 0, 0], ["Fe", "4d", 0, 0.5, 0.25], ["Si", "4e", 0, 0, 0.3855]], "relaxed_in": "r²SCAN", "starting_structure": "a calculated one from the Materials Project"}, "values": {"plasma_frequency_eV": 3.94, "rms_fermi_velocity_1e5_m_per_s": 6.0, "resistivity_times_mean_free_path_1e-16_ohm_m2": 21.9, "lowest_plasma_frequency_eV": 3.43, "highest_plasma_frequency_eV": 4.8, "resistivity_times_mean_free_path_along_best_axis_1e-16_ohm_m2": 16.7, "resistivity_times_mean_free_path_along_worst_axis_1e-16_ohm_m2": 26.0, "spin_polarisation_of_current_percent": 87}, "ground_state": {"method": "r²SCAN", "program": "our DFT code", "energy_above_hull_meV_per_atom": 0, "magnetic_order_without_4f_moments": "ferromagnetic"}, "notes_on_the_results": {"notes": ["The plasma frequency is 3.43 eV in the ab plane and 4.80 along c, with a root mean square of 3.94.", "The resistivity times λ is 26.0 × 10⁻¹⁶ Ω m² in the ab plane and 16.7 along c, with a harmonic mean of 21.9.", "The mean plasma frequency is 3.81 eV for the majority spin and 1.00 eV for the minority spin, which add in squares. In these sums the two spins have 0.15 and 0.11 states per eV and atom, with root-mean-square velocities of 7.67 and 2.33 × 10⁵ m/s. With one relaxation time, the current's spin polarisation is 87%, in favour of the majority spin."]}, "run_times": {"this_property": ["Our DFT code, r²SCAN single point with band energies (5 atoms, 1,125 k-points, bands at 89 k-points, spin-polarised): 18 s on 4 vCPUs (AMD EPYC).", "Our DFT code, r²SCAN single point with band energies, 2 runs (5 atoms, 1,125 k-points, spin-polarised): 9 s (bands at 264 k-points) and 9 s (bands at 320 k-points) on 16 vCPUs (AMD EPYC).", "BoltzTraP2, band interpolation and Boltzmann transport, 2 runs (5 atoms): 12 s (8 bands, 89 irreducible k-points) and 13 s (7 bands, 264 irreducible k-points) on 4 vCPUs (AMD EPYC).", "Together these used 7.7 vCPU-minutes."]}}